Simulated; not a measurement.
{"formula": "ScRhIrSi2", "space_group": "I-4m2", "property": "vacancy", "of": {"defect": "Sc vacancy", "charge": 0}, "method": {"name": "r²SCAN supercell, relaxed in a fixed cell", "program": "dft", "known_error": "In 25 pure metals the vacancy's energy was 0.3 eV from the measured one on average and up to 1.1 eV off; no alloy or metallic compound was checked, and of magnetic compounds only two oxides, whose O vacancies were 0.3 and 0.9 eV too high."}, "notes": ["It is in a supercell of 60 atoms that repeats every 9.8 Å.", "In the compound the chemical potential of Sc is at most its element's, and wherever it is lower, the vacancy costs less by as much.", "The values leave out spin–orbit coupling."], "structure": {"cell": {"a": 3.987, "c": 9.75}, "sites": [["Sc", "2a", 0, 0, 0], ["Rh", "2c", 0, 0.5, 0.25], ["Ir", "2d", 0, 0.5, 0.75], ["Si", "4e", 0, 0, 0.3803]], "relaxed_in": "r²SCAN", "starting_structure": "a calculated one from the Open Quantum Materials Database"}, "values": {"formation_energy_with_its_atom_put_in_its_element_eV": 3.74, "the_same_with_no_atom_moved_eV": 3.85, "element_as": "hcp Sc (space group P6_3/mmc, ferromagnetic in r²SCAN, unlike the real metal; the moments lower that metal by about 40 meV per Sc atom)", "change_of_net_moment_muB": 0.0}, "ground_state": {"method": "r²SCAN", "program": "dft", "energy_above_hull_meV_per_atom": 0, "magnetic_order": "none"}, "notes_on_the_results": {"notes": ["Relaxing moves the nearest atoms: 8 Si by 0.04 Å inwards; 4 Rh by 0.04 Å outwards; 4 Ir by 0.04 Å outwards.", "A learned potential (PET-OMat) gave DFT its first guess, and found no other low minimum by pushing the atoms around this vacancy."]}, "run_times": {"this_property": ["The learned potential PET-OMat, relaxations of a supercell with a vacancy (59 atoms, 1 defect position): 35 s on 16 vCPUs (AMD EPYC).", "r²SCAN relaxation in a fixed cell, 2 runs (18 k-points, 4 steps): 40 s (59 atoms) and 48 s (60 atoms) on 16 vCPUs (AMD EPYC).", "r²SCAN single point, 4 runs (59 atoms): from 29 s (18 k-points) to 3.5 min (175 k-points) on 16 vCPUs (AMD EPYC), summing to 6.1 min.", "r²SCAN single point, 2 runs (5 atoms): 15 s (216 k-points) and 84 s (2,100 k-points) on 4 vCPUs (Intel Xeon).", "Together these used 2.3 vCPU-hours.", "Its runs, timed or not, include those on the perfect crystal, but not any shared ones behind its element's energy."]}}